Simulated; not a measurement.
{"formula": "La2CoGaBi", "space_group": "P4/mmm", "property": "electric field gradients and quadrupole couplings", "method": {"name": "r²SCAN+rVV10", "program": "dft", "known_error": "In our tests on 74 crystals, 83 quadrupole couplings of various elements lay typically 10% from the measured ones, and within 25% four times in five, though small ones can be far off."}, "notes": ["The gradients are for atoms at rest. Vzz is the tensor's principal value of largest size. A coupling is the size of eQVzz/h, for the isotope's tabulated quadrupole moment Q (Stone, IAEA, INDC(NDS)-0833, 2021, and for Bi arXiv:2503.19488). The gradients are calculated with harder PAW data than usual, which can change the gradients at elements other than Bi by about a tenth.", "Spin–orbit coupling is left out, which can move the gradients at and beside Bi. In our tests it moved some heavy elements' by next to nothing, and Bi's in Bi₂Se₃ by over half.", "The remaining notes are on the crystal's structure and ground state.", "r²SCAN puts the magnetic metals Cr, Fe and Co too low in energy beside many of their compounds, so one that has been made can seem unstable, most of all where that element is among its competing phases."], "caution": "Some of these results are doubtful; see the notes after them.", "values": {"sites": {"La": {"Vzz_1e21_V_per_m2": 13.0, "asymmetry": 0.64, "isotope": "139La", "quadrupole_coupling_size_MHz": 64.6, "highest_NQR_line_MHz": 13.3}, "Co": {"Vzz_1e21_V_per_m2": -14.3, "asymmetry": 0.0, "isotope": "59Co", "quadrupole_coupling_size_MHz": 145, "highest_NQR_line_MHz": 31.2}, "Ga": {"Vzz_1e21_V_per_m2": -26.0, "asymmetry": 0.0, "isotope": "69Ga", "quadrupole_coupling_size_MHz": 108, "highest_NQR_line_MHz": 53.8}, "Bi": {"Vzz_1e21_V_per_m2": -12.8, "asymmetry": 0.0, "Vzz_axis": "along c", "isotope": "209Bi", "quadrupole_coupling_size_MHz": 131, "highest_NQR_line_MHz": 21.8}}}, "structure": {"cell": {"a": 5.279, "c": 4.612}, "sites": [["La", "2e", 0, 0.5, 0.5], ["Co", "1b", 0, 0, 0.5], ["Ga", "1a", 0, 0, 0], ["Bi", "1c", 0.5, 0.5, 0]], "relaxed_in": "r²SCAN+rVV10", "starting_structure": "a calculated one from the Alexandria database"}, "ground_state": {"method": "r²SCAN+rVV10", "program": "dft", "energy_above_hull_meV_per_atom": 128, "magnetic_order": "none"}, "notes_on_the_results": {"notes": ["By Löwdin's projections, Bi's p orbital along the axis of Vzz holds 1.26 electrons, and the two across it 1.21 each on average. These counts move charge from anions to cations, so they compare only between sites with like neighbours, and to about 0.03 electron. In our tests an imbalance of under 0.2 electron followed the gradient poorly.", "At La, Co and Ga, a coarser mesh of k-points may change the gradient by up to a quarter, or by 0.04 × 10²¹ V/m² where it is small."]}, "run_times": {"this_property": ["r²SCAN+rVV10 single point with electric field gradients (5 atoms, 2,904 k-points, 800 eV cutoff): 41 s on 16 vCPUs (AMD EPYC).", "r²SCAN+rVV10 single point with electric field gradients (5 atoms, 1,458 k-points, 800 eV cutoff): 63 s on 4 vCPUs (AMD EPYC).", "r²SCAN+rVV10 single point (5 atoms, 686 k-points): 22 s on 4 vCPUs (AMD EPYC).", "Together these used 17 vCPU-minutes."]}}